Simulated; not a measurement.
{"material": "amorphous SiO₂/largely crystalline HfO₂ with an oxide layer of C, at 10.9×10¹⁴ cations/cm²", "family": "thinner and thicker dipole layers between amorphous silica and largely crystalline hafnia", "design": {"dopant": "C", "codopant": null, "share": 50, "cations": 12}, "added_cations_1e14_per_cm2": {"C": 10.88}, "method": "Learned potentials made this structure. NEP89 quenched the two films, and PET-MAD relaxed them, and then, with every mass set to 25 u, melted the middle of the stack at 5000 K, held it at 3200 K for 4.5 ps, cooled it to 1400 K in 9 ps and then to 100 K, and relaxed it. r²SCAN at 500 eV (PAW, Γ point, dipole correction) then relaxed it for up to 12 steps, towards 0.12 eV/Å. Atoms tagged 0 stayed where the potentials put them, and those tagged 2 moved as one body. The undoped stacks' and crystalline oxides' values were calculated beforehand in the DFT code, with the same PAW files. A threshold shift is the vacuum step of a blank, which is the same stack with a layer of HfO₂, less this stack's. In trials with C alone, at eight cations a cell, no chain of bonds joined the silica to the hafnia in 12 of 16 cells. The shift of such a cell is that of two separate faces with the oxide between them, and not of a bonded gate stack. About half of the carbon was free CO₂. The blank's layer has as many cations as this one. What HSE06 adds to the blank is taken from a blank with eight. No cell was tested for whether bonds still join the silica to the hafnia.", "check_against_measurements": "At this dose the method failed its check. With La, Al and Y, mean shifts from the blank were 0.37 V off, where predicting no shift gives 0.29, though the three came out in the measured order. From the stack with no layer, which wasn't the check's zero, they were 0.20 V off. The measured values were interpolated or scaled from other doses, and the other elements and quantities are unchecked at this one. No measured shift was compared for C.", "limits": "There is no silicon channel, gate metal or fixed charge, and the layer was put at the interface by hand. The potentials have no explicit long-range electrostatics. PET-MAD's energies favour large dipoles more than r²SCAN's do, so it probably exaggerates differences between layers. The slab's free faces can set its gap. The melt's height is fixed by an assumed volume for each oxide, which the added thickness mostly repeats.", "note": "This is one small glass. Its step scatters from glass to glass by 0.6 to 1.2 V, depending on the layer, so only the mean of many is a prediction. A state's shares are as the DFT code divides it among the atoms, and another division would give other shares.", "zero_of_the_shifts": "The blank only adds HfO₂ to HfO₂, which should shift nothing, yet its vacuum step lies 0.41 ± 0.05 V from that of the stack with no layer, for an unknown cause. So the zero of these shifts is unsure by about that much, and those from the blank were mostly more negative than the measured ones.", "r2SCAN": {"vacuum_step_hafnia_less_silica_eV": 0.383, "slab_gap_eV": 3.707, "highest_filled_state_shares": {"O": 0.96, "Si": 0.0, "Hf": 0.04, "C": 0.0}, "lowest_empty_state_shares": {"O": 0.36, "Si": 0.0, "Hf": 0.05, "C": 0.59}, "threshold_shift_V": -2.428, "largest_force_left_eV_per_angstrom": 1.135, "dopants": {"C": {"effective_coordination_number": 1.92, "oxygen_bond_angstrom": 1.163, "share_of_its_oxygens_on_Si": 0.0, "share_of_its_oxygens_on_Hf": 0.13}}, "Si_O_Si_bridges": 48, "oxygens_on_one_Si": 0, "O_O_bonds": 1}, "structure_from_the_learned_potentials": {"cell_angstrom": [10.5, 10.5, 32.0], "elements": "O O O O Si O O Si O O O Si O O Si O O Si O O O O O O O O O O Si O Si O Si O O Si O Si O O O O Si O Si O O Si O O Si Si Si O O Si O O O O O Si Si O Si Si O Si Si Si O O O O O O O O O O Hf Hf Hf Hf Hf O Hf O O Hf Hf O O O O O O O O Hf O O O Hf Hf O Hf O O Hf Hf O Hf O O Hf O O O O O O Hf O O Hf Hf Hf O O Hf Hf Hf O Hf O O O O O O O O O O C O C O C O O O O C O C C O O C O O O O O C C C O C C O O O O O O O O", "tags": "010000101011000010001100101101100111011101101010101010001111111000110110212121212221211122121222221122121221111222212111122112112111222211111221111111111111111111111111111111111111", "positions_angstrom": [[1.927, 1.31, 7.543], [8.414, 8.221, 12.028], [3.949, 4.829, 5.771], [0.362, 1.265, 5.422], [1.901, 1.433, 5.91], [4.692, 8.739, 5.287], [6.651, 6.305, 12.207], [2.369, 4.428, 5.901], [1.222, 1.36, 11.968], [0.579, 6.617, 7.345], [0.952, 6.494, 11.573], [5.56, 5.33, 11.514], [9.398, 4.539, 7.122], [5.057, 4.369, 7.972], [8.849, 8.543, 5.967], [2.846, 0.21, 5.395], [0.992, 9.137, 11.877], [0.757, 1.27, 8.659], [10.086, 7.746, 5.246], [2.122, 8.178, 5.766], [9.394, 0.193, 11.744], [9.055, 5.548, 11.674], [7.41, 8.107, 5.334], [7.438, 3.297, 8.348], [5.341, 2.595, 9.901], [5.612, 6.641, 6.581], [4.941, 7.841, 9.328], [2.529, 7.921, 10.137], [5.364, 5.053, 6.541], [0.586, 3.924, 11.775], [4.526, 2.669, 11.308], [6.166, 9.104, 7.405], [8.04, 3.655, 6.871], [2.996, 3.083, 11.059], [0.05, 5.141, 9.459], [8.888, 8.169, 9.131], [9.86, 1.13, 7.854], [0.467, 0.074, 11.353], [4.588, 1.156, 11.9], [0.862, 2.571, 9.605], [2.357, 2.89, 5.348], [8.242, 9.539, 9.725], [8.01, 6.748, 11.427], [6.804, 4.389, 6.06], [1.434, 2.733, 11.122], [1.598, 4.3, 7.357], [4.459, 8.952, 11.658], [5.981, 8.136, 6.098], [6.758, 10.299, 11.769], [1.528, 5.65, 5.147], [5.232, 10.321, 11.222], [9.491, 1.085, 6.267], [6.07, 3.77, 9.073], [8.904, 10.156, 5.816], [3.611, 9.394, 7.593], [0.962, 7.053, 5.828], [5.167, 3.896, 12.194], [10.398, 8.015, 9.71], [7.994, 6.981, 9.799], [0.802, 0.062, 9.744], [6.316, 4.953, 10.133], [8.187, 9.696, 11.345], [4.034, 7.712, 10.663], [8.875, 8.168, 7.541], [4.966, 9.235, 8.484], [0.256, 5.11, 7.86], [4.231, 6.247, 11.319], [0.027, 5.262, 11.086], [3.306, 9.262, 5.994], [1.074, 7.904, 10.811], [5.149, 10.401, 9.59], [8.444, 2.309, 6.047], [2.574, 6.609, 26.791], [2.579, 8.033, 23.023], [2.57, 1.36, 26.794], [7.819, 0.217, 21.234], [6.072, 9.049, 26.85], [9.534, 2.776, 22.893], [4.319, 1.4, 24.84], [9.559, 4.388, 19.136], [9.573, 5.238, 25.32], [4.322, 2.653, 26.424], [0.823, 7.902, 26.422], [9.648, 4.297, 21.521], [7.821, 7.902, 26.421], [2.56, 0.251, 23.195], [0.833, 6.916, 22.701], [9.565, 0.234, 23.163], [7.821, 1.402, 24.839], [0.822, 2.652, 26.422], [0.812, 1.655, 22.677], [2.573, 9.05, 26.853], [2.58, 5.499, 23.155], [0.824, 4.123, 25.034], [0.818, 1.401, 24.838], [2.573, 3.801, 26.851], [9.571, 6.606, 26.792], [7.819, 6.652, 24.837], [7.6, 7.342, 15.33], [2.568, 9.485, 21.619], [6.07, 6.609, 26.792], [9.572, 3.798, 26.845], [2.442, 6.113, 15.976], [2.575, 10.488, 25.325], [9.566, 9.46, 21.532], [6.072, 1.36, 26.794], [6.072, 5.238, 25.321], [4.239, 3.071, 21.145], [6.12, 2.762, 22.826], [7.805, 6.863, 22.687], [4.31, 1.664, 22.676], [7.822, 9.375, 25.034], [6.072, 10.489, 25.324], [9.573, 9.046, 26.845], [6.073, 3.8, 26.848], [7.83, 1.584, 22.69], [4.32, 6.65, 24.835], [9.598, 5.502, 23.173], [7.422, 4.283, 14.562], [2.557, 2.767, 22.986], [6.058, 5.509, 23.17], [4.322, 4.123, 25.034], [4.322, 7.9, 26.422], [7.828, 5.429, 21.256], [0.83, 0.261, 21.234], [7.823, 2.653, 26.422], [6.083, 9.467, 21.555], [5.968, 4.256, 21.46], [4.322, 9.373, 25.035], [4.342, 5.541, 21.192], [2.541, 4.227, 21.548], [4.332, 6.904, 22.694], [9.574, 10.488, 25.322], [0.826, 9.374, 25.035], [2.573, 5.238, 25.322], [7.822, 4.125, 25.033], [6.073, 0.242, 23.168], [0.008, 6.948, 14.487], [6.067, 8.025, 22.978], [0.858, 8.314, 21.163], [9.618, 9.206, 19.132], [9.572, 1.356, 26.794], [0.821, 6.649, 24.837], [9.572, 8.015, 22.949], [0.339, 7.604, 17.988], [2.617, 5.415, 15.065], [8.092, 2.903, 20.991], [5.985, 0.672, 14.949], [1.0, 0.509, 17.883], [8.703, 4.573, 18.367], [9.601, 1.69, 14.708], [0.847, 3.073, 21.151], [3.664, 9.83, 18.384], [6.117, 10.028, 15.101], [9.022, 1.521, 15.693], [2.836, 8.69, 14.552], [6.456, 4.592, 15.118], [10.246, 8.405, 18.561], [0.931, 2.746, 17.282], [3.527, 4.694, 18.148], [2.979, 9.743, 15.01], [8.454, 1.346, 16.694], [5.864, 1.813, 14.808], [5.498, 4.913, 15.693], [7.052, 7.882, 17.517], [0.822, 5.556, 21.217], [2.963, 4.53, 19.1], [7.313, 7.62, 16.417], [10.389, 8.027, 14.881], [7.006, 3.157, 20.043], [4.751, 9.832, 18.762], [0.975, 1.628, 17.588], [4.278, 0.272, 21.246], [7.801, 8.27, 21.17], [2.79, 4.707, 14.164], [10.263, 9.105, 15.304], [4.298, 8.327, 21.162], [7.914, 4.795, 17.562], [3.131, 0.294, 15.48], [5.853, 9.822, 19.142]]}, "structure_after_r2SCAN": {"cell_angstrom": [10.5, 10.5, 32.0], "elements": "O O O O Si O O Si O O O Si O O Si O O Si O O O O O O O O O O Si O Si O Si O O Si O Si O O O O Si O Si O O Si O O Si Si Si O O Si O O O O O Si Si O Si Si O Si Si Si O O O O O O O O O O Hf Hf Hf Hf Hf O Hf O O Hf Hf O O O O O O O O Hf O O O Hf Hf O Hf O O Hf Hf O Hf O O Hf O O O O O O Hf O O Hf Hf Hf O O Hf Hf Hf O Hf O O O O O O O O O O C O C O C O O O O C O C C O O C O O O O O C C C O C C O O O O O O O O", "tags": "010000101011000010001100101101100111011101101010101010001111111000110110212121212221211122121222221122121221111222212111122112112111222211111221111111111111111111111111111111111111", "positions_angstrom": [[1.927, 1.31, 7.543], [8.413, 8.278, 12.026], [3.949, 4.829, 5.771], [0.362, 1.265, 5.422], [1.901, 1.433, 5.91], [4.692, 8.739, 5.287], [6.694, 6.31, 12.215], [2.369, 4.428, 5.901], [1.273, 1.373, 11.948], [0.579, 6.617, 7.345], [1.015, 6.505, 11.54], [5.588, 5.356, 11.521], [9.398, 4.539, 7.122], [5.057, 4.369, 7.972], [8.849, 8.543, 5.967], [2.846, 0.21, 5.395], [0.992, 9.152, 11.874], [0.757, 1.27, 8.659], [10.086, 7.746, 5.246], [2.122, 8.178, 5.766], [9.419, 0.235, 11.736], [9.106, 5.616, 11.688], [7.41, 8.107, 5.334], [7.438, 3.297, 8.348], [5.358, 2.617, 9.915], [5.612, 6.641, 6.581], [4.968, 7.857, 9.346], [2.571, 7.985, 10.157], [5.364, 5.053, 6.541], [0.596, 3.939, 11.763], [4.535, 2.704, 11.316], [6.166, 9.104, 7.405], [8.04, 3.655, 6.871], [3.012, 3.128, 11.041], [0.05, 5.148, 9.456], [8.914, 8.187, 9.131], [9.86, 1.13, 7.854], [0.492, 0.1, 11.352], [4.593, 1.19, 11.895], [0.873, 2.571, 9.603], [2.357, 2.89, 5.348], [8.29, 9.57, 9.711], [8.04, 6.791, 11.441], [6.804, 4.389, 6.06], [1.456, 2.754, 11.116], [1.598, 4.3, 7.357], [4.507, 8.989, 11.674], [5.981, 8.136, 6.098], [6.785, 10.369, 11.72], [1.528, 5.65, 5.147], [5.249, 10.37, 11.212], [9.491, 1.085, 6.267], [6.076, 3.786, 9.076], [8.904, 10.156, 5.816], [3.611, 9.394, 7.593], [0.962, 7.053, 5.828], [5.189, 3.926, 12.201], [10.428, 8.02, 9.698], [8.009, 7.017, 9.813], [0.811, 0.063, 9.741], [6.317, 4.981, 10.124], [8.209, 9.748, 11.326], [4.07, 7.748, 10.688], [8.875, 8.168, 7.541], [4.966, 9.235, 8.484], [0.256, 5.11, 7.86], [4.268, 6.286, 11.341], [0.059, 5.288, 11.082], [3.306, 9.262, 5.994], [1.105, 7.928, 10.801], [5.136, 10.417, 9.579], [8.444, 2.309, 6.047], [2.886, 6.876, 27.083], [2.884, 8.296, 23.3], [2.882, 1.626, 27.086], [8.122, 0.475, 21.547], [6.384, 9.316, 27.142], [9.84, 3.044, 23.164], [4.631, 1.666, 25.132], [9.567, 4.581, 19.453], [9.884, 5.504, 25.611], [4.634, 2.919, 26.716], [1.135, 8.168, 26.713], [9.966, 4.556, 21.773], [8.133, 8.168, 26.713], [2.882, 0.514, 23.465], [1.138, 7.164, 22.983], [9.886, 0.506, 23.452], [8.133, 1.668, 25.131], [1.134, 2.918, 26.714], [1.123, 1.915, 22.966], [2.885, 9.316, 27.145], [2.896, 5.768, 23.438], [1.136, 4.39, 25.325], [1.13, 1.667, 25.13], [2.884, 4.067, 27.143], [9.883, 6.872, 27.084], [8.131, 6.918, 25.129], [7.463, 7.457, 15.313], [2.875, 9.735, 21.902], [6.382, 6.875, 27.083], [9.884, 4.064, 27.137], [1.938, 5.285, 15.932], [2.886, 10.754, 25.616], [9.879, 9.715, 21.852], [6.384, 1.626, 27.086], [6.384, 5.505, 25.612], [4.566, 3.315, 21.432], [6.435, 3.017, 23.097], [8.126, 7.121, 22.984], [4.624, 1.906, 22.959], [8.134, 9.641, 25.326], [6.384, 10.755, 25.616], [9.885, 9.312, 27.137], [6.385, 4.066, 27.14], [8.141, 1.846, 22.997], [4.632, 6.916, 25.126], [9.92, 5.769, 23.44], [7.569, 4.05, 14.749], [2.874, 3.027, 23.275], [6.356, 5.762, 23.45], [4.634, 4.389, 25.326], [4.634, 8.167, 26.713], [8.124, 5.686, 21.568], [1.142, 0.518, 21.518], [8.134, 2.919, 26.714], [6.394, 9.711, 21.865], [6.285, 4.531, 21.765], [4.634, 9.639, 25.327], [4.654, 5.787, 21.472], [2.864, 4.472, 21.847], [4.633, 7.156, 22.981], [9.886, 10.754, 25.614], [1.138, 9.641, 25.327], [2.884, 5.504, 25.613], [8.134, 4.391, 25.324], [6.369, 0.505, 23.456], [-0.268, 6.916, 14.33], [6.373, 8.281, 23.27], [1.151, 8.564, 21.439], [9.822, 9.642, 19.415], [9.884, 1.622, 27.086], [1.133, 6.915, 25.129], [9.888, 8.284, 23.26], [0.037, 7.93, 17.998], [2.265, 4.554, 15.091], [8.385, 3.157, 21.264], [5.586, 0.803, 15.412], [1.405, 0.163, 17.489], [8.492, 4.566, 18.923], [10.124, 2.148, 14.404], [1.168, 3.321, 21.437], [4.236, 9.784, 18.395], [5.815, 10.195, 15.682], [9.394, 1.729, 15.211], [2.744, 8.076, 14.298], [6.563, 4.549, 15.057], [10.191, 8.772, 18.712], [1.203, 2.47, 17.223], [3.607, 4.444, 18.289], [2.82, 9.238, 14.419], [8.679, 1.293, 16.03], [5.352, 1.905, 15.143], [5.559, 5.06, 15.354], [6.967, 7.878, 17.542], [1.152, 5.801, 21.489], [3.206, 4.494, 19.338], [7.211, 7.663, 16.428], [10.232, 8.052, 14.567], [7.404, 3.494, 20.256], [5.257, 9.845, 18.936], [1.304, 1.319, 17.366], [4.599, 0.517, 21.508], [8.126, 8.518, 21.464], [2.59, 3.822, 14.246], [10.238, 9.194, 14.809], [4.61, 8.564, 21.443], [7.708, 4.771, 18.082], [2.89, -0.098, 14.542], [6.307, 9.915, 19.446]]}, "run_times": ["melt and quench of 2 cells with the learned potential PET-MAD, 64 runs (180 atoms): 2,877 to 6,051 s each on 4 vCPUs (AMD EPYC, Intel Xeon).", "r²SCAN relaxation, 117 runs (180 atoms): 285 to 1,718 s each on 16 vCPUs (AMD EPYC, Intel Xeon).", "HSE06 single point, 3 runs (180 atoms): 545 to 676 s each on 16 vCPUs (AMD EPYC).", "r²SCAN relaxation, 4 runs (180 atoms): 902 to 1,943 s each on 16 vCPUs (AMD EPYC, Intel Xeon)."]}